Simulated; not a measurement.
{"material": "amorphous SiO₂/largely crystalline HfO₂ with an oxide layer of 75% Al and 25% Nb", "family": "dipole layers between amorphous silica and largely crystalline hafnia", "design": {"dopant": "Nb", "codopant": "Al", "share": 75}, "added_cations_1e14_per_cm2": {"Al": 5.44, "Nb": 1.81}, "method": "Learned potentials made this structure. NEP89 quenched the two films, and PET-MAD relaxed them, and then, with every mass set to 25 u, melted the middle of the stack at 5000 K, held it at 3200 K for 4.5 ps, cooled it to 1400 K in 9 ps and then to 100 K, and relaxed it. r²SCAN at 500 eV (PAW, Γ point, dipole correction) then relaxed it for up to 12 steps, towards 0.12 eV/Å. Atoms tagged 0 stayed where the potentials put them, and those tagged 2 moved as one body. The undoped stacks' and crystalline oxides' values were calculated beforehand in the DFT code, with the same PAW files. A threshold shift is the vacuum step of a blank, which is the same stack with a layer of HfO₂, less this stack's.", "check_against_measurements": "This method missed its check: for six elements, differences between mean shifts were 0.32 V off, where 0.25 was allowed and predicting no change gives 0.44. That supports a large change's direction, and not its size. The other quantities are unchecked. Measured with Al alone, in other stacks: +40 mV for each 10¹⁴/cm² (Suarez-Segovia et al., IEEE Electron Device Letters), and +0.12 V for 0.56 nm of its oxide (Zheng et al., IEEE Transactions on Electron Devices, 2022). No measured shift was compared for Nb.", "limits": "There is no silicon channel, gate metal or fixed charge, and the layer was put at the interface by hand. The potentials have no explicit long-range electrostatics. PET-MAD's energies favour large dipoles more than r²SCAN's do, so it probably exaggerates differences between layers. The slab's free faces can set its gap. The melt's height is fixed by an assumed volume for each oxide, which the added thickness mostly repeats.", "note": "This is one small glass. Its step scatters from glass to glass by 0.6 to 1.2 V, depending on the layer, so only the mean of many is a prediction. A state's shares are as the DFT code divides it among the atoms, and another division would give other shares.", "zero_of_the_shifts": "The blank only adds HfO₂ to HfO₂, which should shift nothing, yet its vacuum step lies 0.26 ± 0.05 V from that of the stack with no layer, for an unknown cause. So the zero of these shifts is unsure by about that much, and those from the blank were mostly more negative than the measured ones.", "threshold_shift_of_all_cells_V": {"mean": 0.291, "standard_error": 0.074, "cells": 128, "mean_from_the_stack_with_no_layer": 0.556}, "r2SCAN": {"vacuum_step_hafnia_less_silica_eV": -1.455, "slab_gap_eV": 3.277, "highest_filled_state_shares": {"Si": 0.02, "O": 0.95, "Hf": 0.01, "Al": 0.01, "Nb": 0.0}, "lowest_empty_state_shares": {"Si": 0.0, "O": 0.31, "Hf": 0.03, "Al": 0.01, "Nb": 0.64}, "threshold_shift_V": -0.073, "largest_force_left_eV_per_angstrom": 0.36, "dopants": {"Al": {"effective_coordination_number": 4.47, "oxygen_bond_angstrom": 1.852, "share_of_its_oxygens_on_Si": 0.35, "share_of_its_oxygens_on_Hf": 0.65}, "Nb": {"effective_coordination_number": 4.34, "oxygen_bond_angstrom": 1.899, "share_of_its_oxygens_on_Si": 0.12, "share_of_its_oxygens_on_Hf": 0.75}}, "Si_O_Si_bridges": 42, "oxygens_on_one_Si": 12, "O_O_bonds": 0}, "structure_from_the_learned_potentials": {"cell_angstrom": [10.5, 10.5, 29.0], "elements": "Si O O O O O O O O O Si O Si O O Si Si Si O O O O Si O O O O O Si O O Si O O O Si Si O O O O O O O O Si O Si O O Si Si Si O Si Si Si Si O O Si O O Si O O O Si O O Si O O O Hf Hf Hf O O Hf Hf O O O O Hf O O O Hf O O Hf O O O Hf O O Hf Hf Hf O Hf O O O O Hf O Hf O O O Hf Hf O O O O Hf O Hf O Hf O O O O Hf O O O O O O O Hf O O O O Hf Hf O Al O Al O O O Al Nb O O O O O Al Nb O O O Al O Al", "tags": "1011111110001011000010010010010011111100010010001011111110001100110001112112111111112222111212121212212112212222211121222121221212221121112112221111111111111111111111", "positions_angstrom": [[6.591, 4.074, 11.488], [1.604, 3.578, 8.799], [9.06, 1.8, 9.473], [0.09, 3.312, 10.979], [7.061, 5.431, 12.226], [8.356, 9.902, 10.211], [5.99, 10.056, 13.393], [5.988, 4.557, 10.07], [5.374, 9.478, 10.807], [5.848, 6.997, 9.162], [1.526, 3.075, 7.266], [8.261, 9.441, 5.535], [9.272, 2.413, 10.941], [1.726, 1.472, 7.201], [9.405, 6.535, 12.443], [9.537, 9.145, 14.225], [8.939, 3.014, 6.181], [4.393, 4.19, 7.208], [9.164, 0.213, 7.658], [5.529, 4.785, 6.15], [4.672, 1.455, 10.455], [5.599, 0.946, 6.363], [9.341, 0.075, 6.04], [6.868, 1.362, 15.477], [7.541, 5.536, 7.719], [2.897, 3.779, 6.602], [4.518, 1.164, 16.889], [0.413, 10.182, 5.778], [8.28, 0.438, 8.978], [1.861, 7.044, 12.535], [4.138, 5.215, 8.441], [7.196, 8.347, 6.167], [1.531, 5.324, 10.676], [7.108, 7.983, 12.093], [0.366, 9.663, 10.493], [9.565, 10.114, 11.309], [1.67, 9.25, 9.637], [5.748, 4.658, 16.738], [1.435, 9.415, 8.018], [3.192, 10.084, 6.13], [8.231, 4.339, 5.478], [9.579, 1.129, 11.883], [5.116, 2.912, 7.904], [6.744, 0.899, 8.693], [8.239, 6.702, 10.049], [7.1, 5.345, 6.16], [7.702, 2.66, 7.205], [7.386, 6.855, 8.663], [2.825, 10.2, 10.242], [7.171, 6.848, 5.479], [1.539, 3.756, 10.411], [4.958, 5.759, 9.698], [4.132, 2.298, 11.739], [7.903, 3.138, 11.393], [4.404, 10.432, 9.954], [7.998, 6.685, 11.7], [5.761, 8.871, 12.267], [1.708, 10.411, 6.762], [7.702, 8.119, 7.696], [9.097, 1.572, 5.389], [2.261, 5.523, 15.098], [3.434, 8.736, 17.971], [4.488, 10.1, 8.359], [6.295, 1.896, 7.502], [2.062, 7.722, 9.923], [3.92, 1.347, 13.034], [5.653, 8.899, 6.185], [4.717, 10.113, 6.75], [10.487, 3.394, 6.692], [2.769, 3.052, 11.231], [2.389, 6.618, 11.069], [3.959, 6.184, 10.88], [4.608, 5.997, 23.611], [10.128, 2.781, 15.646], [5.081, 5.222, 18.563], [6.047, 9.5, 22.084], [7.916, 10.365, 16.302], [3.786, 9.272, 15.105], [1.225, 9.593, 19.87], [8.186, 0.466, 19.582], [2.089, 7.679, 19.381], [3.318, 6.052, 19.038], [9.493, 0.179, 17.752], [5.343, 3.324, 12.218], [2.167, 5.999, 23.559], [0.797, 2.499, 22.079], [9.859, 9.498, 23.61], [4.932, 0.75, 21.793], [6.229, 5.931, 20.068], [6.153, 2.584, 16.949], [8.426, 8.26, 17.537], [10.181, 7.749, 21.796], [5.078, 10.003, 18.18], [4.933, 7.748, 21.797], [1.016, 6.042, 20.021], [10.183, 4.25, 21.795], [4.796, 0.543, 14.594], [2.167, 2.499, 23.552], [8.186, 3.537, 17.422], [8.713, 4.247, 23.188], [6.05, 2.498, 22.089], [8.015, 4.08, 19.545], [9.859, 5.998, 23.61], [7.574, 7.519, 19.403], [3.948, 0.602, 19.39], [4.932, 4.247, 21.796], [2.208, 0.746, 21.597], [2.695, 4.411, 16.17], [0.798, 5.999, 22.084], [2.167, 9.502, 23.557], [3.46, 4.246, 23.185], [7.418, 2.501, 23.566], [7.46, 4.244, 21.604], [8.816, 2.311, 19.863], [1.884, 4.37, 19.232], [7.128, 7.261, 16.118], [7.46, 0.754, 21.604], [1.202, 2.598, 20.006], [7.459, 7.748, 21.603], [4.608, 9.498, 23.608], [3.461, 0.747, 23.182], [6.165, 3.451, 19.042], [6.047, 5.997, 22.086], [6.186, 9.314, 16.529], [3.462, 7.747, 23.186], [7.417, 9.502, 23.557], [9.038, 9.129, 19.779], [2.21, 4.25, 21.598], [5.488, 6.6, 15.096], [8.712, 7.748, 23.186], [9.861, 2.497, 23.608], [10.181, 0.748, 21.792], [4.539, 7.984, 12.783], [0.8, 7.87, 17.935], [4.608, 2.496, 23.611], [3.588, 3.581, 18.327], [1.753, 1.807, 17.578], [2.074, 0.864, 19.432], [7.418, 6.0, 23.559], [2.654, 7.084, 15.596], [8.717, 5.912, 19.265], [2.21, 7.748, 21.602], [0.797, 9.499, 22.083], [8.713, 0.748, 23.187], [0.396, 4.544, 17.824], [9.959, 8.958, 18.216], [6.922, 0.857, 18.05], [0.342, 6.738, 13.382], [2.278, 1.722, 15.153], [1.354, 9.918, 16.392], [0.182, 8.094, 14.498], [4.056, 7.468, 14.332], [0.791, 1.132, 15.973], [4.726, 2.987, 15.379], [6.346, 9.466, 19.781], [3.554, 5.455, 14.067], [6.18, 6.988, 17.906], [8.11, 8.729, 14.948], [3.202, 2.682, 16.625], [9.622, 4.36, 16.496], [9.697, 0.106, 15.011], [8.534, 5.802, 15.88], [0.733, 5.427, 14.611], [4.803, 4.812, 15.206], [9.35, 9.279, 12.645], [2.59, 8.698, 16.359]]}, "structure_after_r2SCAN": {"cell_angstrom": [10.5, 10.5, 29.0], "elements": "Si O O O O O O O O O Si O Si O O Si Si Si O O O O Si O O O O O Si O O Si O O O Si Si O O O O O O O O Si O Si O O Si Si Si O Si Si Si Si O O Si O O Si O O O Si O O Si O O O Hf Hf Hf O O Hf Hf O O O O Hf O O O Hf O O Hf O O O Hf O O Hf Hf Hf O Hf O O O O Hf O Hf O O O Hf Hf O O O O Hf O Hf O Hf O O O O Hf O O O O O O O Hf O O O O Hf Hf O Al O Al O O O Al Nb O O O O O Al Nb O O O Al O Al", "tags": "1011111110001011000010010010010011111100010010001011111110001100110001112112111111112222111212121212212112212222211121222121221212221121112112221111111111111111111111", "positions_angstrom": [[6.567, 4.077, 11.499], [1.604, 3.578, 8.799], [9.045, 1.796, 9.504], [0.079, 3.288, 11.001], [7.057, 5.424, 12.24], [8.366, 9.874, 10.184], [5.857, 9.972, 13.364], [5.975, 4.555, 10.083], [5.44, 9.561, 10.745], [5.848, 6.997, 9.162], [1.526, 3.075, 7.266], [8.261, 9.441, 5.535], [9.241, 2.408, 10.97], [1.726, 1.472, 7.201], [9.382, 6.549, 12.432], [9.526, 9.008, 14.059], [8.939, 3.014, 6.181], [4.393, 4.19, 7.208], [9.164, 0.213, 7.658], [5.529, 4.785, 6.15], [4.697, 1.556, 10.364], [5.599, 0.946, 6.363], [9.341, 0.075, 6.04], [6.831, 1.333, 15.239], [7.541, 5.536, 7.719], [2.897, 3.779, 6.602], [4.351, 0.886, 16.481], [0.413, 10.182, 5.778], [8.28, 0.438, 8.978], [1.953, 6.964, 12.633], [4.138, 5.215, 8.441], [7.196, 8.347, 6.167], [1.448, 5.368, 10.682], [7.037, 7.956, 12.063], [0.404, 9.913, 10.389], [9.585, 10.15, 11.242], [1.694, 9.334, 9.633], [5.718, 4.528, 16.252], [1.435, 9.415, 8.018], [3.192, 10.084, 6.13], [8.231, 4.339, 5.478], [9.47, 1.116, 11.931], [5.116, 2.912, 7.904], [6.744, 0.899, 8.693], [8.238, 6.685, 10.048], [7.1, 5.345, 6.16], [7.702, 2.66, 7.205], [7.386, 6.855, 8.663], [2.871, 10.25, 10.236], [7.171, 6.848, 5.479], [1.498, 3.792, 10.398], [4.956, 5.758, 9.685], [4.099, 2.34, 11.661], [7.871, 3.138, 11.413], [4.439, 10.506, 9.924], [7.971, 6.687, 11.683], [5.682, 8.855, 12.188], [1.708, 10.411, 6.762], [7.702, 8.119, 7.696], [9.097, 1.572, 5.389], [2.068, 5.258, 15.031], [3.277, 8.361, 17.656], [4.488, 10.1, 8.359], [6.295, 1.896, 7.502], [1.978, 7.807, 10.056], [3.808, 1.279, 12.822], [5.653, 8.899, 6.185], [4.717, 10.113, 6.75], [10.487, 3.394, 6.692], [2.77, 3.143, 11.174], [2.376, 6.623, 11.077], [3.916, 6.151, 10.843], [4.412, 5.728, 23.126], [10.096, 2.622, 15.294], [4.985, 5.042, 18.096], [5.851, 9.231, 21.599], [7.724, 10.248, 15.983], [3.306, 9.112, 14.877], [0.891, 9.238, 19.384], [8.031, 0.274, 19.173], [1.927, 7.305, 18.97], [3.153, 5.708, 18.549], [9.298, 0.027, 17.436], [5.291, 3.373, 12.26], [1.97, 5.73, 23.074], [0.6, 2.23, 21.594], [9.662, 9.23, 23.125], [4.736, 0.481, 21.308], [5.993, 5.806, 19.607], [5.941, 2.42, 16.676], [8.271, 8.126, 17.15], [9.985, 7.48, 21.311], [4.842, 9.685, 17.784], [4.737, 7.479, 21.312], [0.878, 5.683, 19.494], [9.986, 3.981, 21.31], [4.434, 0.336, 14.428], [1.97, 2.23, 23.067], [8.02, 3.357, 16.948], [8.516, 3.978, 22.702], [5.853, 2.23, 21.604], [8.043, 3.87, 19.097], [9.662, 5.729, 23.125], [7.385, 7.355, 18.967], [3.639, 0.317, 18.879], [4.736, 3.979, 21.311], [2.012, 0.478, 21.112], [2.191, 4.198, 16.236], [0.601, 5.731, 21.599], [1.97, 9.234, 23.072], [3.264, 3.978, 22.7], [7.221, 2.233, 23.081], [7.264, 3.975, 21.118], [8.758, 2.077, 19.44], [1.757, 4.002, 18.52], [6.893, 7.149, 15.687], [7.264, 0.485, 21.118], [1.09, 2.324, 19.54], [7.263, 7.48, 21.118], [4.411, 9.229, 23.123], [3.264, 0.478, 22.697], [6.159, 3.331, 18.651], [5.85, 5.729, 21.601], [5.982, 9.171, 16.072], [3.265, 7.478, 22.701], [7.221, 9.233, 23.072], [8.82, 8.926, 19.416], [2.014, 3.981, 21.113], [5.226, 6.459, 14.625], [8.515, 7.479, 22.701], [9.664, 2.228, 23.122], [9.985, 0.479, 21.307], [4.358, 8.039, 12.574], [0.708, 7.668, 17.374], [4.411, 2.227, 23.126], [3.736, 3.267, 17.86], [1.567, 1.975, 17.235], [1.772, 0.529, 18.838], [7.221, 5.731, 23.074], [2.516, 6.822, 15.383], [8.548, 5.777, 18.94], [2.013, 7.479, 21.117], [0.601, 9.23, 21.598], [8.516, 0.479, 22.702], [-0.086, 4.334, 17.548], [9.873, 8.8, 17.919], [6.684, 0.643, 17.733], [0.33, 6.652, 13.361], [2.185, 1.39, 14.854], [1.315, 10.032, 16.75], [0.23, 8.047, 14.477], [3.707, 7.452, 14.053], [0.642, 1.059, 15.705], [4.485, 2.843, 15.117], [6.078, 9.181, 19.36], [3.23, 4.912, 13.964], [5.992, 6.863, 17.445], [8.055, 8.609, 14.619], [3.092, 2.514, 16.286], [9.401, 4.25, 16.042], [9.687, -0.044, 14.828], [8.308, 5.694, 15.467], [0.521, 5.281, 14.517], [4.79, 4.633, 14.712], [9.546, 9.151, 12.474], [2.087, 8.435, 16.214]]}, "run_times": ["melt and quench of 2 cells with the learned potential PET-MAD, 64 runs (166 atoms): 2,433 to 7,485 s each on 4 vCPUs (AMD EPYC, Intel Xeon).", "r²SCAN relaxation, 128 runs (166 atoms): 93 to 1,123 s each on 16 vCPUs (AMD EPYC, Intel Xeon).", "HSE06 single point, 4 runs (166 atoms): 483 to 681 s each on 16 vCPUs (AMD EPYC)."]}